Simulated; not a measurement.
{"series": "Scattering at Ir(100), under a thin layer or a sheet", "what_changes": "the layer", "about": "These values are gathered from the members' own records, and the series may have further members that aren't given here. A pair of members is compared in the methods that have both. The methods disagree on it if two put it in opposite orders, each by more than any stated margin, and it's otherwise too close to tell if one is within that margin. Signs are counted likewise. A percentage is null where the mean size is within the margin. Agreement between methods doesn't show that they're right.", "quantities": [{"quantity": "drift_lost", "methods_and_checks": ["Plane-wave PAW DFT in the DFT code gave the probabilities with which the face reflects each Bloch state at the Fermi level of a half-infinite crystal into each other one. Boltzmann's equation then gave what that costs a current along the face, with the crystal's own band velocities and one mean free path for all states. Nothing is fitted. Structures were relaxed in r²SCAN (with rVV10 under a sheet), in cells about 1 nm wide, but for steps and ordered layers. A learned potential first relaxed any defects and roughness, and annealed or melted any cover that was laid at random, which may have ordered. All methods share those structures. Faces and their endings were chosen by their geometry, and not by their energies. drift_lost is 0 for a face that keeps every electron's velocity along it, and 1 for a diffuse one, and it passes 1 where electrons are turned back. One minus it is the specularity that gives a thick film the same resistivity under Fuchs' boundary condition on this crystal's own Fermi surface. That isn't the one that the free-electron formula would fit, nor the share that keeps its wavevector. The added resistivity times the thickness is for one such face on a film that is much thicker than the mean free path, and doesn't depend on that path. Both are means over the current's directions in the face, unless one is named. A point defect's cross-section is the rise in drift_lost over the flat bare face's, times the area for each defect. The atoms are frozen. Left out are roughness on scales beyond the cell, any conduction by surface states or by a covering layer itself, collisions while an electron lingers at the face, and a thin film's own quantised bands. This method missed its lab check. The main method differed from 14 measured rises in resistivity of thin single-crystal films, of 6 elemental metals, by a factor of 1.8 on average (all too low), with a guessed roughness or cover and the other face diffuse. In the one magnet it was over fourfold too low. It differed from 12 measured effects of covering or roughening a face by a factor of 2.0 on average, and on differences between one metal's covers did hardly better than predicting none. Nearly all of those measurements are from one laboratory. No compound has a firm check. Earlier calculations of scattering at faces missed too. For adsorbates in eight small cells, a cutoff of 570 eV, a thicker slab and a denser self-consistent mesh each moved drift_lost by at most 1.5%, four times the summed k-points by at most 3% (but one bare face's by 7%), and a deeper and finer relaxation by at most 6%. Cells 1.5 times as wide moved it by at most 3% for four rough faces and by +13% for an oxidised one, and raised four lone adsorbates' cross-sections by 0 to 23%. A smearing of 0.2 eV can itself change a face's reflections. Quantum wave packets, in tight-binding models fitted to DFT, were run on wide unrelaxed films 4 to 10 nm thick, with a lifetime of 15 fs. Their rise over the bulk's resistivity was the following multiple of this model's for the same finite film: 1.07 to 1.4 for rough Cu(111) and Cu(100), 1.4 to 1.6 for rough Rh(111), 1.6 to 2.4 for rough Mo(100), 0.8 to 0.9 for flat Cu(111), 1.2 to 1.3 for flat Rh(111), and 1.6 to 1.9 for flat Mo(100). On flat Cu(100) they gave a rise of 2 to 4%, where this model gives under 0.5%."], "members": [{"member": "flat and bare", "r²SCAN": 0.267, "PBEsol": 0.263, "LAK": 0.266, "PBEsol+SOC": 0.269}, {"member": "a thin quenched layer of Al2O3", "r²SCAN": 0.664, "PBEsol": 0.659, "LAK": 0.667, "PBEsol+SOC": 0.675}, {"member": "a thin quenched layer of Co"}, {"member": "a thin quenched layer of IrO2", "note": "Its two samples' drift_lost differs by 0.07.", "r²SCAN": 0.907, "PBEsol": 0.898, "LAK": 0.904, "PBEsol+SOC": 0.886}, {"member": "a thin quenched layer of Ru", "note": "So thin a metal can crystallise as it cools, and its scattering then hangs on how its count of atoms fits the cell. Here each sample formed planes, of 16+16 atoms. Its two samples' drift_lost differs by 0.23.", "r²SCAN": 0.445, "PBEsol": 0.442, "LAK": 0.444, "PBEsol+SOC": 0.44}, {"member": "a thin quenched layer of Si3N4", "r²SCAN": 0.887, "PBEsol": 0.874, "LAK": 0.889, "PBEsol+SOC": 0.878}, {"member": "a thin quenched layer of SiC", "note": "Sample 1 of the layer is at least partly crystalline: in its most ordered slice of 16 heavy atoms, the strongest Bragg peak off the normal is 0.88 of the way from that of random places to a lattice's. Its two samples' drift_lost differs by 0.20.", "r²SCAN": 0.711, "PBEsol": 0.706, "LAK": 0.713, "PBEsol+SOC": 0.73}, {"member": "a thin quenched layer of SiO2", "r²SCAN": 0.73, "PBEsol": 0.721, "LAK": 0.735, "PBEsol+SOC": 0.722}, {"member": "a thin quenched layer of SiO2 with about 4 more O atoms on each nm²"}, {"member": "a thin quenched layer of SiOCH", "r²SCAN": 0.614, "PBEsol": 0.613, "LAK": 0.617, "PBEsol+SOC": 0.64}, {"member": "a thin quenched layer of Ta", "note": "So thin a metal can crystallise as it cools, and its scattering then hangs on how its count of atoms fits the cell. Here each sample formed planes, of 16+15 atoms. The two samples have the same energy within 5 meV, and are probably one ordered structure, so their mean isn't one over disorder.", "r²SCAN": 0.588, "PBEsol": 0.584, "LAK": 0.586, "PBEsol+SOC": 0.61}, {"member": "a thin quenched layer of TaN", "r²SCAN": 0.752, "PBEsol": 0.75, "LAK": 0.746, "PBEsol+SOC": 0.762}, {"member": "a thin quenched layer of TiN", "note": "So thin a layer of TiN can crystallise as it cools, and its scattering then hangs on how its count of atoms fits the cell. Here one sample formed planes, of 26+26 atoms. Sample 1 of the layer is at least partly crystalline: in its most ordered slice of 16 heavy atoms, the strongest Bragg peak off the normal is 0.76 of the way from that of random places to a lattice's. Sample 2 of the layer is at least partly crystalline: in its most ordered slice of 16 heavy atoms, the strongest Bragg peak off the normal is 0.99 of the way from that of random places to a lattice's.", "r²SCAN": 0.684, "PBEsol": 0.681, "LAK": 0.687, "PBEsol+SOC": 0.711}]}]}